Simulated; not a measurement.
{"series": "Core levels after a step on hydroxylated hexagonal La₂O₃(0001), with 10.0 OH per nm²: first a precursor of Al binds at O–H and loses Me as CH₄; and in this step the grafted group loses Me as CH₄ to another O–H", "what_changes": "the rest of the precursor", "about": "These values are gathered from the members' own records, and the series may have further members that aren't given here. A pair of members is compared in the methods that have both. The methods disagree on it if two put it in opposite orders, each by more than any stated margin, and it's otherwise too close to tell if one is within that margin. Signs are counted likewise. A percentage is null where the mean size is within the margin. Agreement between methods doesn't show that they're right.", "quantities": [{"quantity": "Al 2p3/2 binding energy from the clean face's vacuum level, in eV", "methods_and_checks": ["Plane-wave PAW DFT in VASP 6.6.1, as the difference of total energies with and without a core hole, corrected on a surface for the hole's periodic images. Each functional takes the same structure, which r²SCAN+rVV10 in our DFT code relaxed, mostly from a learned potential's proposal. Each element's binding energies are tied to one measured line, so the functionals' agreement on their size shows little, and it's their changes between members that test them. The runs have a frozen core, and on our test molecules r²SCAN's 2p shifts of Al, Si, P and S were on average 6 to 7% larger than all-electron PySCF's, by up to 0.6 eV, and some metals' were off by as large a share or more. A small shift whose initial- and final-state parts nearly cancel can be off by a larger one. A member with unlike atoms of an element gives the sort that its note names. Unless the quantity names an element, that atom can be of another element from one member to the next, as the one that binds comes first. Outside metals each face has its own zero, its vacuum level, so a change of binding energy between faces includes that of their potentials, and spectra wouldn't show it as it stands. Members can differ in their site and coverage, and their own records have the known errors."], "members": [{"member": "AlMe₂(OiPr) monomer", "note": "2p3/2 of Al in C3H7AlO, bonded to O, and to 3 O of the surface; its own record has a doubt; its sort is unchecked against measurements. Its energy was slow to settle, as La₂O₃'s is without a hole too.", "r²SCAN": 76.61, "HSE06": 76.54, "PBEsol": 76.46}, {"member": "AlMe₂Cl monomer", "note": "2p3/2 of Al in AlCl, bonded to Cl, and to 3 O of the surface; its own record has a doubt; its sort is unchecked against measurements. Its energy was slow to settle, as La₂O₃'s is without a hole too.", "r²SCAN": 76.7, "HSE06": 76.62, "PBEsol": 76.54}, {"member": "AlMe₃ monomer", "note": "2p3/2 of Al in CH3Al, bonded to C, and to 3 O of the surface; its own record has a doubt; its sort is unchecked against measurements. Its energy was slow to settle, as La₂O₃'s is without a hole too.", "r²SCAN": 76.25, "HSE06": 76.18, "PBEsol": 76.15}], "agreement": {"margin": 0.1, "all methods": {"on_each_member's_sign": {"agree": 3, "disagree": 0}, "on_each_pair's_order": {"agree": 2, "disagree": 0, "too_close_to_tell": 1}}, "HSE06 against r²SCAN": {"on_each_member's_sign": {"agree": 3, "disagree": 0}, "on_each_pair's_order": {"agree": 2, "disagree": 0, "too_close_to_tell": 1}, "mean_difference": -0.0733, "mean_absolute_difference_as_percent_of_the_mean_size": 0.1, "mean_absolute_difference_in_changes_between_members_as_percent_of_their_mean_size": 2.2}, "PBEsol against r²SCAN": {"on_each_member's_sign": {"agree": 3, "disagree": 0}, "on_each_pair's_order": {"agree": 2, "disagree": 0, "too_close_to_tell": 1}, "mean_difference": -0.137, "mean_absolute_difference_as_percent_of_the_mean_size": 0.2, "mean_absolute_difference_in_changes_between_members_as_percent_of_their_mean_size": 13.3}}}, {"quantity": "C 1s binding energy from the clean face's vacuum level, in eV", "methods_and_checks": ["Plane-wave PAW DFT in VASP 6.6.1, as the difference of total energies with and without a core hole, corrected on a surface for the hole's periodic images. Each functional takes the same structure, which r²SCAN+rVV10 in our DFT code relaxed, mostly from a learned potential's proposal. Each element's binding energies are tied to one measured line, so the functionals' agreement on their size shows little, and it's their changes between members that test them. The runs have a frozen core, and on our test molecules r²SCAN's 2p shifts of Al, Si, P and S were on average 6 to 7% larger than all-electron PySCF's, by up to 0.6 eV, and some metals' were off by as large a share or more. A small shift whose initial- and final-state parts nearly cancel can be off by a larger one. A member with unlike atoms of an element gives the sort that its note names. Unless the quantity names an element, that atom can be of another element from one member to the next, as the one that binds comes first. Outside metals each face has its own zero, its vacuum level, so a change of binding energy between faces includes that of their potentials, and spectra wouldn't show it as it stands. Members can differ in their site and coverage, and their own records have the known errors."], "members": [{"member": "AlMe₂(OiPr) monomer", "note": "1s of C in C3H7AlO, bonded to H, O and 2 C; its own record has a doubt; its sort is unchecked against measurements. Its energy was slow to settle, as La₂O₃'s is without a hole too.", "r²SCAN": 290.56, "HSE06": 290.61, "PBEsol": 290.54}, {"member": "AlMe₃ monomer", "note": "1s of C in CH3Al, bonded to 3 H and Al; its own record has a doubt; its sort is unchecked against measurements. Its energy was slow to settle, as La₂O₃'s is without a hole too.", "r²SCAN": 287.27, "HSE06": 287.32, "PBEsol": 287.35}], "agreement": {"margin": 0.1, "all methods": {"on_each_member's_sign": {"agree": 2, "disagree": 0}, "on_each_pair's_order": {"agree": 1, "disagree": 0}}, "HSE06 against r²SCAN": {"on_each_member's_sign": {"agree": 2, "disagree": 0}, "on_each_pair's_order": {"agree": 1, "disagree": 0}, "mean_difference": 0.05, "mean_absolute_difference_as_percent_of_the_mean_size": 0.0, "mean_absolute_difference_in_changes_between_members_as_percent_of_their_mean_size": 0.0}, "PBEsol against r²SCAN": {"on_each_member's_sign": {"agree": 2, "disagree": 0}, "on_each_pair's_order": {"agree": 1, "disagree": 0}, "mean_difference": 0.03, "mean_absolute_difference_as_percent_of_the_mean_size": 0.0, "mean_absolute_difference_in_changes_between_members_as_percent_of_their_mean_size": 3.0}}}, {"quantity": "shift from the substrate's own line, of a surface atom that the species has changed, in eV", "methods_and_checks": ["Plane-wave PAW DFT in VASP 6.6.1, as the difference of total energies with and without a core hole, corrected on a surface for the hole's periodic images. Each functional takes the same structure, which r²SCAN+rVV10 in our DFT code relaxed, mostly from a learned potential's proposal. Each element's binding energies are tied to one measured line, so the functionals' agreement on their size shows little, and it's their changes between members that test them. The runs have a frozen core, and on our test molecules r²SCAN's 2p shifts of Al, Si, P and S were on average 6 to 7% larger than all-electron PySCF's, by up to 0.6 eV, and some metals' were off by as large a share or more. A small shift whose initial- and final-state parts nearly cancel can be off by a larger one. A member with unlike atoms of an element gives the sort that its note names. Unless the quantity names an element, that atom can be of another element from one member to the next, as the one that binds comes first. Outside metals each face has its own zero, its vacuum level, so a change of binding energy between faces includes that of their potentials, and spectra wouldn't show it as it stands. Members can differ in their site and coverage, and their own records have the known errors."], "members": [{"member": "AlMe₂(OiPr) monomer", "note": "1s of surface O bonded to 3 La, and to Al of the species; its own record has a doubt; its sort is unchecked against measurements. Its energy was slow to settle, as La₂O₃'s is without a hole too.", "r²SCAN": 0.63, "HSE06": 0.65, "PBEsol": 0.54}, {"member": "AlMe₂Cl monomer", "note": "1s of surface O bonded to 2 La, and to Al of the species; its own record has a doubt; its sort is unchecked against measurements. Its energy was slow to settle, as La₂O₃'s is without a hole too.", "r²SCAN": 0.42, "HSE06": 0.43, "PBEsol": 0.35}, {"member": "AlMe₃ monomer", "note": "1s of surface O bonded to 2 La, and to Al of the species; its own record has a doubt; its sort is unchecked against measurements. Its energy was slow to settle, as La₂O₃'s is without a hole too.", "r²SCAN": 0.51, "HSE06": 0.51, "PBEsol": 0.43}], "agreement": {"margin": 0.1, "all methods": {"on_each_member's_sign": {"agree": 3, "disagree": 0}, "on_each_pair's_order": {"agree": 2, "disagree": 0, "too_close_to_tell": 1}}, "HSE06 against r²SCAN": {"on_each_member's_sign": {"agree": 3, "disagree": 0}, "on_each_pair's_order": {"agree": 2, "disagree": 0, "too_close_to_tell": 1}, "mean_difference": 0.01, "mean_absolute_difference_as_percent_of_the_mean_size": 1.9, "mean_absolute_difference_in_changes_between_members_as_percent_of_their_mean_size": 9.5}, "PBEsol against r²SCAN": {"on_each_member's_sign": {"agree": 3, "disagree": 0}, "on_each_pair's_order": {"agree": 2, "disagree": 0, "too_close_to_tell": 1}, "mean_difference": -0.08, "mean_absolute_difference_as_percent_of_the_mean_size": 15.4, "mean_absolute_difference_in_changes_between_members_as_percent_of_their_mean_size": 9.5}}}]}